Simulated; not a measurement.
{"formula": "Sc2Mg2Ni3", "space_group": "R-3m", "property": "orbital make-up of the electronic states", "method": {"name": "r²SCAN, with Löwdin's projections of the states", "program": "our DFT code", "known_error": "In our tests on 61 crystals, our DFT code and VASP agreed within 0.05 eV on a centre and 1 point on a share nine times in ten, but another choice of orbitals often changes a share by 10 to 60% of itself, and typically moves a centre by 0.1 eV, or by 0.3 for an early metal's d and 0.7 for a metal's p."}, "notes": ["Our DFT code projects the states on free atoms' orbitals, made orthogonal by Löwdin's method, and our own script averages over energy, so counts and shares are approximate.", "A shell's centre is the mean energy of the middle 80% of its filled states, over all its element's atoms, and its marks are the means around their 10% and 90% points. Its count includes its share of the bonds, so a formally empty shell has one too.", "Energies are from the Fermi level, and states are counted down to −12 eV, or −17 for Sc 3d. A shell may have gaps between its marks, so its centre is a mean and needn't be a level. Weight in a distant band can pull a mark far out, and the centre too.", "Densities of states are of both spins, and are converged to about 5%, except beside narrow peaks and in dips. Those at the Fermi level are averaged over about 0.1 eV, so beside a steep edge they take in its tail.", "The d shell of Sc is wide enough to take in part of the neighbours' states, so its weight in the filled states and at the Fermi level can be too high."], "caution": "Some of these results are doubtful; see the notes after them.", "values": {"filled_shells": {"Sc 3d": {"electrons_per_atom": 2.1, "centre_eV": -1.93, "lower_mark_eV": -3.5, "upper_mark_eV": -0.3}, "Ni 3d": {"electrons_per_atom": 9.0, "centre_eV": -1.84, "lower_mark_eV": -2.7, "upper_mark_eV": -1.1}}, "states_at_the_fermi_level_per_eV_per_atom": 0.57, "mean_states_per_eV_per_atom_in_ranges_from_the_fermi_level": {"−1.5 to 0 eV": 1.08, "−0.3 to 0 eV": 0.65, "0 to 0.3 eV": 0.46, "0 to 1.5 eV": 0.54}, "shares_at_the_fermi_level_percent": {"Sc 3d": 38, "Ni 3d": 22, "the rest": 40}, "states_at_the_fermi_level_per_eV_per_atom_of_its_element": {"Sc 3d": 0.75, "Ni 3d": 0.29}}, "structure": {"cell": {"a": 4.414, "c": 20.509}, "sites": [["Sc", "6c", 0, 0, 0.3834], ["Mg", "6c", 0, 0, 0.1309], ["Ni", "3a", 0, 0, 0], ["Ni", "6c", 0, 0, 0.2596]], "relaxed_in": "r²SCAN", "starting_structure": "a calculated one from the Alexandria database"}, "ground_state": {"method": "r²SCAN", "program": "our DFT code", "energy_above_hull_meV_per_atom": 63, "magnetic_order": "none"}, "notes_on_the_results": {"notes": ["Within 1.5 eV of the Fermi level the density of states, per eV and atom and averaged over about 0.1 eV, is highest (2.92) at the lower end of that range. Within 1.5 eV of the Fermi level it is lowest (0.33) at +0.55 eV.", "The rest of the states lies in shells that aren't named, such as most elements' outer s, or in no orbital, as between the atoms. At the Fermi level it is so large that the named shells are a poor description. Most metals' empty p shells aren't projected on, so their neighbours' counts and shares take in part of that weight."]}, "run_times": {"this_property": ["Our DFT code, r²SCAN single point with density of states (7 atoms, 10×10×10 k-mesh, 18×18×18 k-mesh for the density of states): 27 s on 16 vCPUs (AMD EPYC)."]}}